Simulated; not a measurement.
{"formula": "C24H28N2", "space_group": "P-1", "property": "band gap under pressure", "method": {"name": "r²SCAN+rVV10, from cells of slightly less and more volume with the shape and atoms relaxed, at 0 K", "program": "dft", "known_error": "In our tests of r²SCAN on nine mostly stiff crystals without moments, the gap's dE/d ln V was on average 1.0 eV from the measured one and its dE/dP 7 meV per GPa, though a soft crystal's error per GPa can be many times that."}, "notes": ["Its molecules, chains or layers are only weakly bound to one another, so the modulus, and any slope per GPa, is rough."], "caution": "The crystal's structure or ground state is in some doubt; see the notes after the results.", "values": {"gap_slope_with_pressure_meV_per_GPa": -199, "gap_slope_with_log_volume_eV": 2.31, "least_direct_gap_slope_with_log_volume_eV": 1.84, "hydrostatic_bulk_modulus_GPa": 11.6}, "structure": {"cell": {"a": 7.169, "b": 7.777, "c": 9.032, "alpha": 105.38, "beta": 106.1, "gamma": 99.9}, "sites": [["C", "2i", 0.011, 0.3017, 0.2163], ["C", "2i", 0.1107, 0.5093, 0.2865], ["C", "2i", 0.171, 0.1951, 0.2285], ["C", "2i", 0.2148, 0.1244, 0.6506], ["C", "2i", 0.2536, 0.1706, 0.815], ["C", "2i", 0.2601, 0.5644, 0.2043], ["C", "2i", 0.2959, 0.9892, 0.5712], ["C", "2i", 0.3789, 0.0885, 0.9106], ["C", "2i", 0.4067, 0.1276, 0.078], ["C", "2i", 0.4201, 0.9093, 0.6591], ["C", "2i", 0.4109, 0.4479, 0.2115], ["C", "2i", 0.4701, 0.9577, 0.8313], ["H", "2i", -0.0031, 0.5868, 0.2742], ["H", "2i", 0.084, 0.7368, 0.9119], ["H", "2i", 0.0861, 0.7376, 0.7172], ["H", "2i", 0.1026, 0.0462, 0.1715], ["H", "2i", 0.1179, 0.1876, 0.5794], ["H", "2i", 0.1864, 0.2685, 0.8769], ["H", "2i", 0.1904, 0.5464, 0.4181], ["H", "2i", 0.2492, 0.2218, 0.3596], ["H", "2i", 0.1784, 0.5429, 0.0759], ["H", "2i", 0.258, 0.9478, 0.4398], ["H", "2i", 0.3413, 0.7109, 0.2615], ["H", "2i", 0.4786, 0.8044, 0.5963], ["H", "2i", 0.4938, 0.5243, 0.8597], ["H", "2i", 0.5125, 0.4871, 0.3396], ["N", "2i", 0.3068, 0.252, 0.1467]], "relaxed_in": "r²SCAN+rVV10", "starting_structure": "a measured one from the Crystallography Open Database"}, "ground_state": {"method": "r²SCAN+rVV10", "program": "dft", "energy_above_hull_meV_per_atom": 133, "band_gap_eV": 1.66, "magnetic_order": "none"}, "notes_on_the_results": {"notes": ["With 2% less and more volume (steps of 0.02 in ln V), and the shape and atoms relaxed, the pressure changes by +0.25 and −0.21 GPa, which is a bulk modulus of 11.6 GPa. Each 1% of volume changes a by 0.43%, b by 0.11% and c by 0.29%, and the angles too.", "The r²SCAN+rVV10 gap changes by −46 meV when squeezed and by +47 meV when stretched, so dE/d ln V is 2.31 eV and dE/dP is −199.3 meV per GPa.", "The least direct gap changes by −36 meV when squeezed and by +37 meV when stretched, so its dE/d ln V is 1.84 eV and its dE/dP is −159.0 meV per GPa.", "The remaining notes are on the crystal's structure and ground state.", "Its volume ends 5% smaller than in the measured structure from which it began. The calculation leaves out thermal and zero-point expansion.", "In our tests on crystals of molecules, so narrow a gap in r²SCAN+rVV10 was typically 25 to 40% narrower than HSE06's, which may itself be too narrow."]}, "run_times": {"this_property": ["r²SCAN+rVV10 relaxation in a fixed cell, 11 runs (54 atoms, 96 k-points): from 33 s (1 step) to 1.9 min (9 steps) on 16 vCPUs (Intel Xeon), summing to 14 min.", "r²SCAN+rVV10 single point with band energies, 3 runs (54 atoms, 36 k-points): from 13 s (bands at 54 k-points) to 28 s (bands at 81 k-points) on 16 vCPUs (Intel Xeon), summing to 59 s.", "Together these used 3.9 vCPU-hours."]}}